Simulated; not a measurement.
{"property": "hyperfine couplings of a paramagnetic defect, as ESR and ENDOR would see them", "host": "wurtzite GaN", "formula": "GaN", "defect": "Hg on a site of Ga", "symbol": "Hg_Ga", "charge": 1, "spin_S": "1", "method": "Every coupling is calculated by DFT, and not measured, in the plane-wave PAW program VASP 6.6.1 (a patched build), with the tensors as in Szász, Hornos, Marsman and Gali (Phys. Rev. B 88, 075202). Each is under its method's name: the screened hybrid HSE06; DD-PBE0, an unscreened hybrid with a share of 1/ε∞ = 0.184 of exact exchange (with ε∞ from r²SCAN in our DFT code); the meta-GGA r²SCAN; or the GGA PBEsol. With less exact exchange a trapped carrier tends to spread further. The cell has 156 sites, on r²SCAN's lattice from our DFT code, with the Γ point alone, a cutoff of 405 eV and the PAW files Ga_d_GW, Hg and N. The starting structure and the spin came from an earlier search over sites, shapes and spins, in r²SCAN and HSE06 in our DFT code. HSE06 relaxed it at that spin, aiming at forces under 0.05 eV/Å. Each method was then made self-consistent at that one structure and spin, from HSE06's orbitals. To show the one k-point's error, which is probably smaller in the hybrids, PBEsol was also run on a 2×2×2 Monkhorst–Pack mesh. The contact term includes VASP's perturbative term for the core's polarisation at N, which VASP finds with a GGA's potential in every method. It leaves out the frozen core's polarisation at Ga and Hg. No zero-field splitting is given, since this method can't give one for spins on heavier atoms or on separate anions. The calculation is scalar-relativistic, with no spin–orbit coupling, and so has no g shift and no orbital term. It has no vibrations either. Nuclear spins, moments and abundances are from EasySpin's table, after Stone (IAEA INDC(NDS)-0658 and 0650).", "lab_check": "For nuclei other than transition-metal guests' own, the method passed its check against 73 measured couplings of 45 centres: HSE06's median error in a coupling's size was 7%, with 65 within 30%. DD-PBE0's was 7%, r²SCAN's 10% and PBEsol's 19%. HSE06's median error in 16 measured quadrupole couplings' sizes was 8%, and 58 of 71 centres had the point group of their source's model. Signs weren't checked, and many of the measured values were read from abstracts or from others' tables. Another 8 measured centres have no finished calculation.", "known_error": "In tests in HSE06 on a few centres, the largest coupling of the atom with the most spin changed by up to 7% in a cell twice as large (5 centres, in SiC, AlN, Si₃N₄ and HfO₂), by up to 3% with a higher cutoff and finer grids (9 centres), and by under 1% when relaxed further (10). In the first two of those tests, weaker couplings changed by up to 11% and 6%. All of those were at the Γ point. For five more centres in smaller cells of InGaZnO₄, In₂O₃ and ZnO, three of them at a mean-value point, the higher cutoff and finer grids changed none by over 4%. In narrower gaps the spin reaches further, and the errors are larger: for Se⁺ in Si, in PBEsol, 512 sites on a mesh changed the nearest Si's coupling by about 20%, and a weaker one by over a factor of two. Each PAW file was tested on a few small radicals or free ions, against all-electron X2C in PySCF in the same functional, with the coupling's operator by our own code. Each isotope below has VASP's error in a for the worst test with s-like spin, and for the worst with pure p or d spin, whose a comes from polarisation alone, where there was such a test. Those errors are percentages of the all-electron HSE06 value, and a positive one lies on the side away from zero. With p or d spin, much of r²SCAN's and PBEsol's difference from HSE06 in a is this error in the core's treatment, so b and the atoms' spins compare the functionals more fairly. The field gradients weren't tested in that way. Quadrupole couplings of B, Zn, Ga, Ge and In may be somewhat off. Searching 47 defects again, with three times the random moves, found a state that was over 0.1 eV lower at 5 of their 154 stable charges (3%), all in oxides.", "definitions": "Couplings are for H = S·A·I, with the state's whole spin S, and include the sign of the isotope's magnetic moment. The isotropic part a is the contact term. The axial part b is half of the dipolar principal value of largest size, so an axial tensor has a + 2b along its axis and a − b across it. At g = 2, 28.0 MHz splits a line by 1 mT. Vzz is the electric field gradient's principal value of largest size, and η is |Vxx − Vyy|/|Vzz|. In the methods other than HSE06, b and Vzz are from the principal values whose axes lie nearest to HSE06's. An atom's spin is the net spin, in electrons, of all the space that is nearer to it than to any other atom, so a vacancy's is shared among its neighbours. The parts by angular momentum are those within its PAW sphere, which misses much of a diffuse orbital and can take in some of a neighbour's. Places are in Å from the defect's middle. They and the axes are in the Cartesian frame of the primitive cell below. A small v is a vacancy.", "notes": ["The a of Hg is rough here, as it leaves out the core's polarisation. VASP's term for that is 13% of it in r²SCAN and 28% of it in PBEsol."], "structure_in_HSE06": {"in_words": "One Hg lies on a 4-fold site of Ga, with 4 N at 2.12 to 2.29 Å.", "atoms_as_element_x_y_z_spin": ["Hg 0.00 0.00 0.00 0.15", "N 1.67 -1.15 -0.61 0.16", "N -0.16 2.02 -0.61 0.16", "N -1.90 -1.10 -0.62 0.55", "N -0.11 -0.07 2.28 0.56"]}, "spin_on_all_atoms_by_element": {"HSE06": {"Ga": -0.04, "Hg": 0.15, "N": 1.89}, "DD-PBE0": {"Ga": -0.03, "Hg": 0.15, "N": 1.88}, "r²SCAN": {"Ga": -0.04, "Hg": 0.14, "N": 1.9}, "PBEsol": {"Ga": 0.02, "Hg": 0.14, "N": 1.84}, "PBEsol on the mesh": {"Ga": 0.03, "Hg": 0.15, "N": 1.82}}, "isotopes": {"¹⁹⁹Hg": {"I": "1/2", "γ/2π_MHz/T": 7.712, "natural_abundance_percent": 16.87, "tests_on_radicals": {"with s-like spin": {"all_electron_a_in_HSE06_MHz": 6331, "VASP's_error_percent": {"HSE06": 7, "r²SCAN": 8, "PBEsol": 13}}, "VASP's_error_in_b_in_HSE06_percent": 9}}, "⁶⁹Ga": {"I": "3/2", "γ/2π_MHz/T": 10.248, "Q_barn": 0.171, "natural_abundance_percent": 60.108, "tests_on_radicals": {"with s-like spin": {"all_electron_a_in_HSE06_MHz": 1783, "VASP's_error_percent": {"HSE06": -1, "r²SCAN": -3, "PBEsol": 0}}, "with pure p spin": {"all_electron_a_in_HSE06_MHz": -310, "VASP's_error_percent": {"HSE06": 22, "r²SCAN": 31, "PBEsol": 5}}, "VASP's_error_in_b_in_HSE06_percent": -2}}, "¹⁴N": {"I": "1", "γ/2π_MHz/T": 3.078, "Q_barn": 0.02044, "natural_abundance_percent": 99.632, "tests_on_radicals": {"with s-like spin": {"all_electron_a_in_HSE06_MHz": 127, "VASP's_error_percent": {"HSE06": 2, "r²SCAN": 13, "PBEsol": 5}}, "with pure p spin": {"all_electron_a_in_HSE06_MHz": 26.2, "VASP's_error_percent": {"HSE06": 6, "r²SCAN": 67, "PBEsol": 22}}, "VASP's_error_in_b_in_HSE06_percent": 3}}}, "about_the_shells": "No symmetry was imposed on the runs. The approximate point group has those of the crystal's operations that keep the nearby atoms within 0.07 Å (0.2 Å in a flexible network, if its bonds match), and the main spins and their couplings within 15%, in HSE06 or on a mesh if one was run. Spins and tensors are averaged over it, since the supercell and its k-point often have less symmetry than the defect. Where they split like nuclei by more than that, the group found is too low. A shell is the nuclei of one element that lie about as far from the defect's middle and whose principal values match within about 5% of the largest, by symmetry or by chance. Its values are their mean, and its place, neighbours and axis are those of one of them. Only the defect's own atoms, those with the most spin and the most strongly coupled are given, and none that lies nearly as close to the defect's image in the next cell. The values are for one frozen structure, whose spin can be gathered on fewer atoms than ESR finds. A real centre that hops or tunnels between like distortions shows their average, and one on another of the host's sites may differ.", "approximate_point_group": "Cs", "shells": [{"nucleus": "¹⁹⁹Hg", "count": 1, "role": "the defect's own", "place_Å": "0.00 0.00 0.00", "from_the_nearest_atom_with_the_most_spin_Å": 2.28, "neighbours": "4 N at 2.12 to 2.29 Å", "spin_on_each_atom": {"HSE06": 0.146, "DD-PBE0": 0.15, "r²SCAN": 0.139, "PBEsol": 0.136, "PBEsol on the mesh": 0.152}, "spin_in_its_sphere_in_HSE06": {"s": -0.042, "p": 0.056, "d": 0.134}, "isotropic_a_MHz": {"HSE06": -1572, "DD-PBE0": -1286, "r²SCAN": -943, "PBEsol": -364, "PBEsol on the mesh": -425}, "axial_b_MHz": {"HSE06": -40.0, "DD-PBE0": -36.7, "r²SCAN": -29.6, "PBEsol": -23.0, "PBEsol on the mesh": -21.7}, "principal_values_in_HSE06_MHz": [-1652, -1540, -1524], "axis_of_b_in_HSE06": "-0.50 0.87 0.00"}, {"nucleus": "⁶⁹Ga", "count": 2, "place_Å": "-1.71 -2.89 0.10", "from_the_nearest_atom_with_the_most_spin_Å": 1.94, "neighbours": "4 N at 1.93 to 1.94 Å", "spin_on_each_atom": {"HSE06": -0.005, "DD-PBE0": -0.004, "r²SCAN": -0.004, "PBEsol": 0.0, "PBEsol on the mesh": 0.0}, "spin_in_its_sphere_in_HSE06": {"s": -0.005, "p": -0.008, "d": 0.008}, "isotropic_a_MHz": {"HSE06": -45.1, "DD-PBE0": -42.1, "r²SCAN": -41.6, "PBEsol": -27.1, "PBEsol on the mesh": -28.9}, "axial_b_MHz": {"HSE06": 0.69, "DD-PBE0": 0.79, "r²SCAN": 0.82, "PBEsol": 0.83, "PBEsol on the mesh": 0.89}, "principal_values_in_HSE06_MHz": [-46.1, -45.4, -43.7], "axis_of_b_in_HSE06": "0.49 0.87 0.05", "quadrupole_coupling_eQVzz/h_MHz": {"HSE06": 11.8, "DD-PBE0": 10.9, "r²SCAN": 9.07, "PBEsol": 7.55, "PBEsol on the mesh": 8.16}, "η_in_HSE06": 0.41}, {"nucleus": "⁶⁹Ga", "count": 3, "place_Å": "-1.76 -1.02 2.71", "from_the_nearest_atom_with_the_most_spin_Å": 1.95, "neighbours": "4 N at 1.93 to 1.95 Å", "spin_on_each_atom": {"HSE06": -0.005, "DD-PBE0": -0.004, "r²SCAN": -0.004, "PBEsol": 0.0, "PBEsol on the mesh": 0.0}, "spin_in_its_sphere_in_HSE06": {"s": -0.005, "p": -0.007, "d": 0.007}, "isotropic_a_MHz": {"HSE06": -41.2, "DD-PBE0": -38.9, "r²SCAN": -40.0, "PBEsol": -26.9, "PBEsol on the mesh": -26.8}, "axial_b_MHz": {"HSE06": 0.55, "DD-PBE0": 0.66, "r²SCAN": 0.67, "PBEsol": 0.78, "PBEsol on the mesh": 0.79}, "principal_values_in_HSE06_MHz": [-42.0, -41.4, -40.1], "axis_of_b_in_HSE06": "0.68 0.39 -0.62", "quadrupole_coupling_eQVzz/h_MHz": {"HSE06": 14.4, "DD-PBE0": 13.6, "r²SCAN": 12.0, "PBEsol": 10.3, "PBEsol on the mesh": 10.7}, "η_in_HSE06": 0.04}, {"nucleus": "⁶⁹Ga", "count": 1, "place_Å": "-1.72 -1.00 -2.58", "from_the_nearest_atom_with_the_most_spin_Å": 1.97, "neighbours": "4 N at 1.93 to 1.97 Å", "spin_on_each_atom": {"HSE06": -0.003, "DD-PBE0": -0.002, "r²SCAN": -0.002, "PBEsol": 0.002, "PBEsol on the mesh": 0.002}, "spin_in_its_sphere_in_HSE06": {"s": -0.004, "p": -0.007, "d": 0.008}, "isotropic_a_MHz": {"HSE06": -39.5, "DD-PBE0": -37.3, "r²SCAN": -37.5, "PBEsol": -24.3, "PBEsol on the mesh": -25.6}, "axial_b_MHz": {"HSE06": 1.0, "DD-PBE0": 1.03, "r²SCAN": 0.97, "PBEsol": 1.16, "PBEsol on the mesh": 0.98}, "principal_values_in_HSE06_MHz": [-40.6, -40.3, -37.5], "axis_of_b_in_HSE06": "-0.58 -0.34 0.74", "quadrupole_coupling_eQVzz/h_MHz": {"HSE06": 15.6, "DD-PBE0": 14.6, "r²SCAN": 12.4, "PBEsol": 10.3, "PBEsol on the mesh": 10.9}, "η_in_HSE06": 0.32}, {"nucleus": "¹⁴N", "count": 2, "role": "the one with the most spin in HSE06", "place_Å": "-0.11 -0.07 2.28", "neighbours": "3 Ga at 1.95 to 1.96 Å and 1 Hg at 2.29 Å", "spin_on_each_atom": {"HSE06": 0.556, "DD-PBE0": 0.512, "r²SCAN": 0.44, "PBEsol": 0.324, "PBEsol on the mesh": 0.348}, "spin_in_its_sphere_in_HSE06": {"s": 0.015, "p": 0.38}, "isotropic_a_MHz": {"HSE06": 10.2, "DD-PBE0": 8.9, "r²SCAN": 15.6, "PBEsol": 5.37, "PBEsol on the mesh": 5.73}, "core's_part_of_a_in_HSE06_MHz": -14.0, "axial_b_MHz": {"HSE06": 13.1, "DD-PBE0": 12.1, "r²SCAN": 10.3, "PBEsol": 6.94, "PBEsol on the mesh": 7.47}, "principal_values_in_HSE06_MHz": [36.5, -3.51, -2.35], "axis_of_b_in_HSE06": "0.00 0.00 1.00", "quadrupole_coupling_eQVzz/h_MHz": {"HSE06": 4.16, "DD-PBE0": 3.77, "r²SCAN": 2.98, "PBEsol": 1.93, "PBEsol on the mesh": 2.16}, "η_in_HSE06": 0.07}, {"nucleus": "⁶⁹Ga", "count": 2, "place_Å": "1.51 -1.02 -2.55", "from_the_nearest_atom_with_the_most_spin_Å": 3.92, "neighbours": "4 N at 1.93 to 1.96 Å", "spin_on_each_atom": {"HSE06": 0.001, "DD-PBE0": 0.001, "r²SCAN": 0.001, "PBEsol": 0.003, "PBEsol on the mesh": 0.003}, "spin_in_its_sphere_in_HSE06": {"s": -0.002, "d": 0.004}, "isotropic_a_MHz": {"HSE06": -18.0, "DD-PBE0": -18.0, "r²SCAN": -20.2, "PBEsol": -13.9, "PBEsol on the mesh": -13.2}, "axial_b_MHz": {"HSE06": 1.13, "DD-PBE0": 1.22, "r²SCAN": 1.16, "PBEsol": 1.26, "PBEsol on the mesh": 1.14}, "principal_values_in_HSE06_MHz": [-19.4, -18.9, -15.8], "axis_of_b_in_HSE06": "0.08 -0.18 0.98", "quadrupole_coupling_eQVzz/h_MHz": {"HSE06": -9.47, "DD-PBE0": -9.21, "r²SCAN": -8.39, "PBEsol": -7.53, "PBEsol on the mesh": -8.02}, "η_in_HSE06": 0.82}, {"nucleus": "⁶⁹Ga", "count": 2, "place_Å": "3.13 -0.08 0.09", "from_the_nearest_atom_with_the_most_spin_Å": 3.91, "neighbours": "4 N at 1.93 to 1.95 Å", "spin_on_each_atom": {"HSE06": 0.002, "DD-PBE0": 0.002, "r²SCAN": 0.002, "PBEsol": 0.004, "PBEsol on the mesh": 0.004}, "spin_in_its_sphere_in_HSE06": {"s": -0.002, "d": 0.005}, "isotropic_a_MHz": {"HSE06": -17.4, "DD-PBE0": -17.1, "r²SCAN": -19.2, "PBEsol": -12.2, "PBEsol on the mesh": -13.3}, "axial_b_MHz": {"HSE06": 1.13, "DD-PBE0": 1.21, "r²SCAN": 1.13, "PBEsol": 1.22, "PBEsol on the mesh": 1.32}, "principal_values_in_HSE06_MHz": [-19.1, -17.9, -15.1], "axis_of_b_in_HSE06": "0.84 0.44 0.33", "quadrupole_coupling_eQVzz/h_MHz": {"HSE06": -7.87, "DD-PBE0": -7.72, "r²SCAN": -7.28, "PBEsol": -7.02, "PBEsol on the mesh": -7.22}, "η_in_HSE06": 0.61}, {"nucleus": "¹⁴N", "count": 2, "place_Å": "1.67 -1.15 -0.61", "from_the_nearest_atom_with_the_most_spin_Å": 3.57, "neighbours": "3 Ga at 1.91 to 1.95 Å and 1 Hg at 2.12 Å", "spin_on_each_atom": {"HSE06": 0.163, "DD-PBE0": 0.158, "r²SCAN": 0.143, "PBEsol": 0.128, "PBEsol on the mesh": 0.144}, "spin_in_its_sphere_in_HSE06": {"s": 0.004, "p": 0.116}, "isotropic_a_MHz": {"HSE06": 1.87, "DD-PBE0": 1.56, "r²SCAN": 3.79, "PBEsol": 1.35, "PBEsol on the mesh": 1.6}, "core's_part_of_a_in_HSE06_MHz": -4.38, "axial_b_MHz": {"HSE06": 3.54, "DD-PBE0": 3.3, "r²SCAN": 2.74, "PBEsol": 2.09, "PBEsol on the mesh": 2.34}, "principal_values_in_HSE06_MHz": [8.95, -2.68, -0.66], "axis_of_b_in_HSE06": "0.87 -0.01 -0.48", "quadrupole_coupling_eQVzz/h_MHz": {"HSE06": 1.58, "DD-PBE0": 1.43, "r²SCAN": 1.12, "PBEsol": 0.77, "PBEsol on the mesh": 0.93}, "η_in_HSE06": 0.2}], "agreement_between_methods": {"about": "Each is against HSE06. The overlap is 1 − Σ|s − s′|/Σ(|s| + |s′|) over all atoms, and is 1 where their spins are the same. The counts and the mean are over the shells above that have a principal value of 5 MHz or more in HSE06, and the mean is of the changes' sizes, in the principal value whose axis lies nearest to that of HSE06's largest.", "DD-PBE0": {"overlap_of_the_atoms'_spins": 0.95, "shells_with_the_same_sign_of_a": "8 of 8", "same_strongest_shell": true, "mean_change_in_the_largest_principal_value_percent": 7}, "r²SCAN": {"overlap_of_the_atoms'_spins": 0.86, "shells_with_the_same_sign_of_a": "8 of 8", "same_strongest_shell": true, "mean_change_in_the_largest_principal_value_percent": 10}, "PBEsol": {"overlap_of_the_atoms'_spins": 0.74, "shells_with_the_same_sign_of_a": "8 of 8", "same_strongest_shell": true, "mean_change_in_the_largest_principal_value_percent": 39}}, "host_crystal": {"space_group": "P6_3mc", "primitive_cell_Å": ["3.1839 0.0000 0.0000", "-1.5920 2.7574 0.0000", "0.0000 0.0000 5.1846"], "supercell_matrix": [[3, -1, 1], [-2, -3, 2], [1, -2, -2]], "nearest_image_Å": 12.6}, "run_times": ["a rough start in PBEsol or PBEsol+U, an HSE06 relaxation, and the couplings in HSE06 and then in the three other methods, and in PBEsol on a mesh, in VASP (156 atoms): 8,635 s on 32 vCPUs (AMD EPYC)."]}